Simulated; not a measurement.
{"formula": "BaTeO3", "space_group": "P2_1/m", "property": "Seebeck coefficient against doping and temperature", "of": {"carriers": "electrons"}, "method": {"name": "Boltzmann equation at a constant relaxation time, on r²SCAN's bands with spin–orbit coupling", "program": "The DFT code and BoltzTraP2 26.3.1"}, "notes": ["BoltzTraP2 interpolated the bands from 462 k-points that symmetry leaves distinct, and misses further points near the edges by about 1 meV.", "Each mass is that of one parabolic band with as many electrons and the same conductivity or Seebeck coefficient.", "The values without an axis are for grains of all orientations side by side. In so low a symmetry the axes are the conductivity's principal ones, which are found anew at each doping and temperature.", "While one sign of carrier conducts, the coefficient depends on how the relaxation time changes with energy, and not on its length. The second set of values has scattering in proportion to the density of states, which in doped crystals missed measurements by more, nearly always falling short, and sometimes had the wrong sign.", "The highest power factor is sought among the dopings of 10¹⁷ to 10²¹ per cm³ that give the coefficient the carriers' own sign, and leave the Fermi level within 0.5 eV of the gap.", "Doping only moves the Fermi level in the static crystal's bands, which is crude at 10²¹ per cm³. Phonon drag and polarons are left out, and whether the crystal can be so doped or so heated isn't calculated.", "The remaining notes are on the crystal's structure and ground state.", "The gap in r²SCAN is typically 20 to 30% too narrow, by our tests."], "caution": "Some of these results are doubtful; see the notes after them.", "values": {"net_doping_per_cm3": [1e+18, 1e+19, 1e+20, 1e+21], "seebeck_coefficient_microvolt_per_K": {"300 K": [-656, -458, -260, -71], "600 K": [-712, -514, -315, -117], "900 K": [-744, -546, -347, -148]}, "seebeck_coefficient_with_scattering_by_density_of_states_microvolt_per_K": {"300 K": [-654, -456, -261, -72], "600 K": [-713, -514, -316, -114], "900 K": [-740, -542, -343, -141]}, "seebeck_coefficient_by_axis_microvolt_per_K": {"best conducting": {"300 K": [-652, -453, -255, -63], "600 K": [-702, -504, -305, -130], "900 K": [-760, -562, -363, -165]}, "second": {"300 K": [-663, -465, -267, -79], "600 K": [-724, -526, -328, -104], "900 K": [-728, -530, -331, -129]}, "third": {"300 K": [-654, -455, -258, -67], "600 K": [-707, -509, -310, -110], "900 K": [-736, -537, -338, -138]}}, "conductivity_over_relaxation_time_1e18_per_ohm_m_s": {"300 K": [0.013, 0.13, 1.3, 13], "600 K": [0.013, 0.13, 1.3, 13], "900 K": [0.013, 0.13, 1.3, 13]}, "conductivity_over_relaxation_time_by_axis_1e18_per_ohm_m_s": {"best conducting": {"300 K": [0.02, 0.2, 2.0, 19], "600 K": [0.019, 0.19, 1.9, 19], "900 K": [0.018, 0.18, 1.8, 20]}, "second": {"300 K": [0.016, 0.16, 1.6, 18], "600 K": [0.017, 0.17, 1.7, 18], "900 K": [0.018, 0.18, 1.8, 17]}, "third": {"300 K": [0.0026, 0.026, 0.26, 2.6], "600 K": [0.0026, 0.026, 0.26, 2.5], "900 K": [0.0025, 0.025, 0.25, 2.4]}}, "fermi_level_above_the_conduction_band_bottom_eV": {"300 K": [-0.14, -0.08, -0.02, 0.1], "600 K": [-0.32, -0.2, -0.08, 0.1], "900 K": [-0.51, -0.33, -0.15, 0.08]}, "conductivity_mass_in_electron_masses": {"300 K": [2.2, 2.2, 2.2, 2.1], "600 K": [2.2, 2.2, 2.2, 2.2], "900 K": [2.2, 2.2, 2.2, 2.2]}, "seebeck_mass_in_electron_masses": {"300 K": [3.5, 3.5, 3.4, 2.4], "600 K": [2.7, 2.7, 2.7, 2.2], "900 K": [2.3, 2.3, 2.3, 2.0]}, "highest_power_factor_over_relaxation_time_1e10_W_per_m_K2_s": {"300 K": 11, "600 K": 20, "900 K": 29}, "doping_at_that_power_factor_per_cm3": {"300 K": 3e+20, "600 K": 5e+20, "900 K": 7e+20}, "seebeck_coefficient_at_that_power_factor_microvolt_per_K": {"300 K": -168, "600 K": -169, "900 K": -174}, "gap_of_these_bands_eV": 3.15}, "structure": {"cell": {"a": 4.638, "b": 5.937, "c": 7.102, "beta": 106.33}, "sites": [["Ba", "2e", 0.1608, 0.25, 0.3107], ["Te", "2e", 0.4292, 0.25, 0.8505], ["O", "2e", 0.8453, 0.25, 0.8872], ["O", "4f", 0.3223, 0.0123, 0.672]], "relaxed_in": "r²SCAN", "starting_structure": "a measured one from the Crystallography Open Database"}, "ground_state": {"method": "r²SCAN", "program": "dft", "energy_above_hull_meV_per_atom": 0, "magnetic_order": "none"}, "notes_on_the_results": {"notes": ["The bands have a gap of 3.15 eV, against a gap of 3.15 eV without spin–orbit coupling.", "Within 0.3 eV of their bottom, the conduction bands have minima at the zone-boundary point k = (0.5, 0, 0) (one valley). Here k is in the reciprocal axes of the conventional cell. Valleys with a barrier of under 15 meV between them count as one."], "on_the_method": {"known_error": "In our only tests with gaps over 1 eV in r²SCAN, on three oxides and TiCoSb, whose gaps reach 2.2 eV, it fell short of all 14 measured coefficients, typically by a third."}}, "run_times": {"this_property": ["r²SCAN+SOC single point with band energies, 3 runs (10 atoms, 48 k-points): from 18 s (bands at 66 k-points) to 38 s (bands at 239 k-points) on 16 vCPUs (AMD EPYC), summing to 90 s.", "BoltzTraP2, band interpolation and Boltzmann transport (10 atoms, 8 bands, 462 irreducible k-points): 5 s on 4 vCPUs (AMD EPYC).", "BoltzTraP2, band interpolation and search for valleys (10 atoms, 8 bands, 462 irreducible k-points): 3 s on 4 vCPUs (AMD EPYC).", "Together these used 25 vCPU-minutes."]}}